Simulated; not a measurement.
{"formula": "Rh5SnP", "space_group": "P4/mmm", "property": "Mössbauer parameters", "of": {"nucleus": "119Sn"}, "method": {"name": "r²SCAN", "program": "dft", "known_error": "In our tests its isomer shifts missed 27 measured ones by 0.12 mm/s on average, and its splittings were typically a quarter off, and too large for tin(II)."}, "notes": ["The parameters are for atoms at rest. Velocities are for the γ ray of 23.87 keV. The splitting has the sign of eQVzz, for the excited level's tabulated quadrupole moment Q of −132 mb (Stone, IAEA, INDC(NDS)-0833, 2021).", "The isomer shift is against CaSnO₃ or SnO₂, from the density at the nucleus by a straight line that is fitted to the measured shifts of 27 sites. How well it ranks similar crystals hasn't been tested.", "Spin–orbit coupling is left out, which can move the gradients at and beside Sn. In our tests it moved some heavy elements' by next to nothing, and Bi's in Bi₂Se₃ by over half."], "structure": {"cell": {"a": 3.935, "c": 6.621}, "sites": [["Rh", "1a", 0, 0, 0], ["Rh", "4i", 0, 0.5, 0.2978], ["Sn", "1c", 0.5, 0.5, 0], ["P", "1b", 0, 0, 0.5]], "relaxed_in": "r²SCAN", "starting_structure": "a calculated one from the Alexandria database"}, "values": {"sites": {"Sn": {"isomer_shift_mm_per_s": 1.24, "quadrupole_splitting_mm_per_s": 0.11, "Vzz_1e21_V_per_m2": -1.32, "asymmetry": 0, "Vzz_axis": "along c"}}}, "ground_state": {"method": "r²SCAN", "program": "dft", "energy_above_hull_meV_per_atom": 67, "magnetic_order": "none"}, "notes_on_the_results": {"notes": ["By Löwdin's projections, Sn's valence shell holds 1.29 s and 2.69 p electrons, of which the p orbital along the axis of Vzz holds 0.93 electrons, and the two across it 0.88 each on average. These counts move charge from anions to cations, so they compare only between sites with like neighbours, and to about 0.03 electron. In our tests an imbalance of under 0.2 electron followed the gradient poorly. In a few test crystals an s electron was worth about +3.6 mm/s of shift, and a p electron −0.4."]}, "run_times": {"this_property": ["r²SCAN single point with electric field gradients (7 atoms, 3,872 k-points): 12 s on 16 vCPUs (AMD EPYC).", "r²SCAN single point with electric field gradients (7 atoms, 1,792 k-points): 23 s on 4 vCPUs (AMD EPYC).", "r²SCAN single point (7 atoms, 810 k-points): 17 s on 4 vCPUs (AMD EPYC).", "Together these used 5.9 vCPU-minutes."]}}